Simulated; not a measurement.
{"formula": "Sr2RuRh3Si4", "space_group": "P-4m2", "property": "Mössbauer parameters", "of": {"nucleus": "99Ru"}, "method": {"name": "r²SCAN", "program": "dft", "known_error": "In our tests its isomer shifts missed 11 measured ones by 0.06 mm/s on average, of a range of 1.9."}, "notes": ["The parameters are for atoms at rest. Velocities are for the γ ray of 89.4 keV. The coupling is eQVzz, for the excited level's tabulated quadrupole moment Q of +231 mb (Stone, IAEA, INDC(NDS)-0833, 2021).", "The isomer shift is against Ru metal, from the density at the nucleus by a straight line that is fitted to the measured shifts of 11 sites. Four of those are complex ions, which we calculated in salts of our own choice. We haven't compared this nucleus's calculated couplings with measured ones."], "structure": {"cell": {"a": 4.145, "c": 10.523}, "sites": [["Sr", "2g", 0, 0.5, 0.2475], ["Ru", "1a", 0, 0, 0], ["Rh", "1b", 0.5, 0.5, 0], ["Rh", "1c", 0.5, 0.5, 0.5], ["Rh", "1d", 0, 0, 0.5], ["Si", "2g", 0, 0.5, 0.613], ["Si", "2g", 0, 0.5, 0.8924]], "relaxed_in": "r²SCAN", "starting_structure": "a guess, made by putting other elements into another crystal's structure, and relaxing or resizing it with learned potentials"}, "values": {"sites": {"Ru": {"isomer_shift_mm_per_s": -0.34, "quadrupole_coupling_mm_per_s": 0.3, "Vzz_1e21_V_per_m2": 3.91, "asymmetry": 0, "Vzz_axis": "along c"}}}, "ground_state": {"method": "r²SCAN", "program": "dft", "energy_above_hull_meV_per_atom": 0, "magnetic_order": "none"}, "notes_on_the_results": {"notes": ["By Löwdin's projections, Ru's d orbitals hold 7.56 electrons, and dxy + dx²−y² − (dxz + dyz)/2 − dz² is −0.20, with z along the axis of Vzz. These counts move charge from anions to cations, so they compare only between sites with like neighbours, and to about 0.03 electron. A positive imbalance makes Vzz more positive, but uneven p orbitals, which aren't counted, often outweigh it."]}, "run_times": {"this_property": ["r²SCAN single point with electric field gradients (10 atoms, 2,250 k-points): 23 s on 16 vCPUs (AMD EPYC).", "r²SCAN single point with electric field gradients (10 atoms, 968 k-points): 42 s on 4 vCPUs (AMD EPYC).", "r²SCAN single point (10 atoms, 486 k-points): 33 s on 4 vCPUs (AMD EPYC).", "Together these used 11 vCPU-minutes."]}}